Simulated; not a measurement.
{"formula": "Ag2InBS4", "space_group": "I-4", "property": "point defect", "of": {"defect": "Co on In's site"}, "method": {"name": "DD-RSH-CAM supercell at one k-point, with the atoms held where r²SCAN left them after a search in PBEsol, and corrected for its size", "program": "VASP 6.6.1, with our DFT code for the band gap and the permittivities, and pydefect 0.10.1 for the correction", "known_error": "Only four levels of V to Ni in semiconductors were checked, which were 0.5 eV from measured ones on average and up to 1.2."}, "notes": ["Charges from +2 to −2 were calculated, in a supercell of 48 atoms whose images lie 10.3 Å apart. There, at one mean-value k-point, away from Γ, VASP relaxed 23 defect structures with PBEsol, and then, with r²SCAN, the best at each charge that the defect held. A relaxation stops, often at its first step in the second functional, once it is predicted to gain under 4 meV more in the first or 8 meV in the second, and that gain is counted. One that runs out of steps may have up to 50 meV left. The size correction (after Kumagai and Oba) uses a static permittivity of 9.6 to 10.1 by axis.", "VASP then ran DD-RSH-CAM on four of the defect's structures and on the perfect cell, with the atoms held. Those are the states that were stable in r²SCAN or might become so, with any other spin that lay lowest in PBEsol but that neither of the two could hold, and the hybrid hasn't tested any other charge. The valence-band top is the perfect cell's highest level, moved by r²SCAN's step from its k-point to the true top, and the gap of 2.5 eV is DD-RSH-CAM's by our DFT code. DD-RSH-CAM's share of exact exchange falls from 100% at short range to 15% at long range, which is the inverse of the crystal's electronic permittivity, and is half way between at 0.4 Å.", "An electron that might trap itself beside it wasn't sought.", "The remaining notes are on the crystal's structure and ground state.", "r²SCAN puts Cu's and Ag's filled d levels too high, so such a compound's gap is typically 0.6 to 1.1 eV too narrow, and can close."], "caution": "Some of these results are doubtful; see the notes after them.", "values": {"stable_charges": null, "transition_levels": null}, "structure": {"cell": {"a": 5.657, "c": 10.108}, "sites": [["Ag", "2a", 0, 0, 0], ["Ag", "2c", 0, 0.5, 0.25], ["In", "2b", 0, 0, 0.5], ["B", "2d", 0, 0.5, 0.75], ["S", "8g", 0.1993, 0.2954, 0.6437]], "relaxed_in": "r²SCAN", "starting_structure": "a calculated one, made by putting other elements into a structure from the Materials Project or the Crystallography Open Database and relaxing it with the learned potential PET-OMat"}, "ground_state": {"method": "r²SCAN", "program": "our DFT code", "energy_above_hull_meV_per_atom": 23, "magnetic_order": "none"}, "notes_on_the_results": {"notes": ["Its levels in DD-RSH-CAM aren't settled, since at a charge of 0 a carrier has a wide orbital, which in so small a cell gains up to 0.3 eV too much by exchange with itself.", "Counting from the valence-band top, the study from r²SCAN's energies, in HSE06's gap of 2.1 eV, has (0/−1) at 0.83 eV. That puts (0/−1) 1.32 eV below HSE06's conduction-band bottom.", "These further numbers aren't settled. By DD-RSH-CAM's own states, at +2, 0, −1 and −2, (0/−1) lies 0.40 eV above the valence-band top. The energy of so spread a hole depends on the cell. At its one k-point, the perfect crystal's highest filled level lies 0.03 eV below the valence-band top, and the hole gains up to 0.27 eV by exchange with itself."]}, "run_times": {"this_property": ["Our DFT code, r²SCAN DFPT permittivity and Born charges with their ground state (8 atoms, 5×5×5 k-mesh, further k-points of its own for the field's response): 2.7 min on 4 vCPUs (AMD EPYC 7R43).", "Our DFT code, RPA@r²SCAN dielectric matrix at one q-point with its ground state (8 atoms, 4 k-points, 675 empty bands, 150 eV screening cutoff): 13 s on 16 vCPUs (AMD EPYC).", "Our DFT code, DD-RSH-CAM single point (8 atoms, 5×5×5 k-mesh): 44 s on 16 vCPUs (AMD EPYC).", "Our DFT code, DD-RSH-CAM's screened stand-in single point with band energies (8 atoms, 5×5×5 k-mesh, bands at 2 k-points): 75 s on 16 vCPUs (AMD EPYC).", "Our DFT code, r²SCAN single point (8 atoms, 4×4×4 k-mesh): 4 s on 4 vCPUs (AMD EPYC 9R45).", "Our DFT code, HSE06 single point with band energies (8 atoms, 5×5×5 k-mesh, bands at 2 k-points): 61 s on 16 vCPUs (AMD EPYC).", "Our DFT code, r²SCAN single point with band energies (8 atoms, 5×5×5 k-mesh, bands at 4 k-points): 8 s on 4 vCPUs (AMD EPYC).", "Our DFT code, r²SCAN DFPT Γ-point phonons, permittivity and Born charges with their ground state (8 atoms, 5×5×5 k-mesh, further k-points of its own for the field's response): 37 s on 16 vCPUs (AMD EPYC).", "pydefect, finite-size charge corrections, 29 runs: 2 to 3 s each on 4 vCPUs, summing to 69 s.", "Its runs, timed or not, include those on the perfect crystal, and the semilocal search for the defect's structures."]}}